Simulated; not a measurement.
{"formula": "Cs4SrU3O12", "space_group": "Im-3m", "property": "effective masses", "method": {"name": "r²SCAN without spin–orbit coupling or phonons, as the bare bands' conductivity masses, averaged over each edge's carriers at 300 K", "program": "The DFT code and BoltzTraP2 26.3.1"}, "notes": ["The distance to the next band is the least at one k-point, among the states within 0.1 eV of the edge.", "A density-of-states mass gives the effective density of states at 300 K, and can lie under the conductivity mass where a band isn't parabolic.", "Values are capped at 50 mₑ. A heavier mass is only rough, and the interpolation's noise can make it far too light.", "The calculated cell is nearly 4 copies of a smaller one. That folds the bands, so the next band can be the same one, brought from another wavevector.", "In reality an actinide's 5f bands are much changed by spin–orbit coupling and by correlation, which are left out, so the figures for any edge that is made of them are only a rough guide.", "The remaining notes are on the crystal's structure and ground state.", "Where empty 5f levels set the gap, that in r²SCAN can be far narrower than a hybrid functional's, and we haven't tested it against measurement.", "With spin–orbit coupling a gap in r²SCAN is usually too narrow, so it needn't be nearer the real one than the gap without."], "caution": "Some of these results are doubtful; see the notes after them.", "structure": {"cell": {"a": 8.902}, "sites": [["Cs", "8c", 0.25, 0.25, 0.25], ["Sr", "2a", 0, 0, 0], ["U", "6b", 0, 0.5, 0.5], ["O", "12d", 0.25, 0, 0.5], ["O", "12e", 0.2835, 0, 0]], "relaxed_in": "r²SCAN", "starting_structure": "a calculated one from the Alexandria database"}, "values": {"electron_mass_mₑ": "over 50", "electron_density_of_states_mass_mₑ": 29, "effective_density_of_conduction_states_at_300_K_per_cm3": 4e+21, "distance_to_the_next_conduction_band_eV": 0.0, "hole_mass_mₑ": 2.3, "hole_density_of_states_mass_mₑ": 4.1, "effective_density_of_valence_states_at_300_K_per_cm3": 2.1e+20, "distance_to_the_next_valence_band_eV": 0.0}, "ground_state": {"method": "r²SCAN", "program": "dft", "energy_above_hull_meV_per_atom": 23, "magnetic_order": "none"}, "notes_on_the_results": {"notes": ["Electrons: 54 mₑ in all directions. Their density-of-states mass, with all bands and valleys, is 29.2 mₑ. Three bands meet at the edge, to within 5 meV.", "Three bands meet at the valence top, to within 5 meV."], "on_the_method": {"known_error": "We have no test on bands as narrow as its electrons', whose masses depend strongly on the functional, and whose real carriers often hop as small polarons."}}, "run_times": {"this_property": ["r²SCAN single point with band energies, 2 runs (20 atoms, 3×3×3 k-mesh): 8 s (bands at 16 k-points) and 22 s (bands at 31 k-points) on 4 vCPUs.", "r²SCAN single point with band energies, 3 runs (20 atoms, 3×3×3 k-mesh): from 17 s (bands at 71 k-points) to 47 s (bands at 320 k-points) on 16 vCPUs, summing to 92 s.", "BoltzTraP2, band interpolation and Boltzmann transport (20 atoms, 12 bands, 78 irreducible k-points): 8 s on 4 vCPUs (AMD EPYC).", "Together these used 27 vCPU-minutes."]}}